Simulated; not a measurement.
{"formula": "MgTaN2", "space_group": "I4_1/amd", "property": "Raman spectrum", "method": {"name": "harmonic modes at Γ, from force constants by perturbation theory in r²SCAN", "program": "The DFT code, with our own scripts for the modes and their symmetries", "known_error": "In our tests on 8 metals, half of 23 measured Raman lines were met within 2.1%, but three were 13 to 15% off."}, "notes": ["Only a few kinds of bond are examined in naming a mode's motion, so it may also stretch others.", "The lines' areas aren't calculated.", "The k-points can move a metal's low modes far: in our tests a denser mesh raised one by half in one metal, and made a large imaginary one real in another.", "The values leave out spin–orbit coupling."], "caution": "Some of these results are doubtful; see the notes after them.", "values": {"lines_allowed_by_symmetry": 8, "strongest_line_cm-1": null, "strongest_line_percent_of_area": null, "strongest_line_efficiency_1e-9_per_cm_per_sr": null, "total_efficiency_1e-9_per_cm_per_sr": null, "lines": [{"frequency_cm-1": 98, "symmetry": "B1g", "kinetic_energy_and_motion": "Ta 98%"}, {"frequency_cm-1": 152, "symmetry": "Eg", "kinetic_energy_and_motion": "Ta 98%"}, {"frequency_cm-1": 343, "symmetry": "B1g", "kinetic_energy_and_motion": "Mg 98%"}, {"frequency_cm-1": 350, "symmetry": "Eg", "kinetic_energy_and_motion": "Mg 82%, N 16%"}, {"frequency_cm-1": 498, "symmetry": "Eg", "kinetic_energy_and_motion": "N 91%; stretches Ta–N"}, {"frequency_cm-1": 583, "symmetry": "Eg", "kinetic_energy_and_motion": "N 92%; stretches Mg–N"}, {"frequency_cm-1": 585, "symmetry": "A1g", "kinetic_energy_and_motion": "N 100%; stretches Ta–N and Mg–N"}, {"frequency_cm-1": 585, "symmetry": "B1g", "kinetic_energy_and_motion": "N 100%; stretches Ta–N and Mg–N"}], "optical_modes_by_where_symmetry_allows_them": {"Raman": "A1g + 3B1g + 4Eg", "infrared": "2A2u + 3Eu", "neither Raman nor infrared": "B2u"}}, "structure": {"origin_choice": 2, "cell": {"a": 4.287, "c": 8.845}, "sites": [["Mg", "4a", 0, 0.75, 0.125], ["Ta", "4b", 0, 0.25, 0.375], ["N", "8e", 0, 0.25, 0.1236]], "relaxed_in": "r²SCAN", "starting_structure": "a calculated one from the Materials Project"}, "ground_state": {"method": "r²SCAN", "program": "dft", "energy_above_hull_meV_per_atom": 72, "magnetic_order": "none"}, "notes_on_the_results": {"notes": ["In r²SCAN the crystal has no gap, so any laser would be in resonance.", "A separate calculation of its harmonic spectrum, by frozen waves, found no imaginary mode at its own wavevectors.", "The remaining notes are on the crystal's structure and ground state.", "Learned potentials relaxed some other structures of this formula and put them higher, and DFT didn't calculate them, so one may still be lower."]}, "run_times": {"this_property": ["r²SCAN DFPT Γ-point phonons with their ground state (8 atoms, 1,024 k-points): 44 s on one H100 GPU."]}}